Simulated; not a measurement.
{"formula": "Ca2HfO4", "space_group": "Pbam", "property": "point defect", "of": {"defect": "Ca on Hf's site"}, "method": {"name": "HSE06 supercell at one k-point, with the atoms held where r²SCAN left them after a search in PBEsol, and corrected for its size", "program": "VASP 6.6.1, with our DFT code for the band gap and the permittivities, and pydefect 0.10.1 for the correction", "known_error": "This sort of defect wasn't checked systematically, but donors' levels deeper than 0.1 eV were 0.3 eV from measured ones on average, and anion vacancies' 0.5 eV; it binds localised holes less deeply than our study in r²SCAN, by up to 2 eV in the widest gaps."}, "notes": ["Charges from +2 to −2 were calculated, in a supercell of 84 atoms whose images lie 11.3 Å apart. There, at one mean-value k-point, away from Γ, VASP relaxed 14 defect structures with PBEsol, and then, with r²SCAN, the best at each charge that the defect held. A relaxation stops, often at its first step in the second functional, once it is predicted to gain under 4 meV more in the first or 8 meV in the second, and that gain is counted. One that runs out of steps may have up to 50 meV left. The size correction (after Kumagai and Oba) uses a static permittivity of 12 to 23 by axis.", "VASP then ran HSE06 on four of the defect's structures and on the perfect cell, with the atoms held. Those are the states that were stable in r²SCAN or might become so, and the hybrid hasn't tested any other charge. The valence-band top is the perfect cell's highest level, moved by r²SCAN's step from its k-point to the true top, and the gap of 5.5 eV is HSE06's by our DFT code. These values leave out spin–orbit coupling, which hardly changes the ground state's gap.", "This Ca has no valence electron left to give once the defect's charge is −2, so at 0 the further holes are on the host's atoms. Only the nearest neighbours are listed, so longer bonds may be left out.", "The remaining notes are on the crystal's structure and ground state.", "The gap in r²SCAN is typically 20 to 30% too narrow, by our tests."], "caution": "Some of these results are doubtful; see the notes after them.", "values": {"host_band_gap_eV": 5.47, "stable_charges": [0, -1, -2], "transition_levels": [{"charges": "0/-1", "above_valence_band_eV": null, "below_conduction_band_eV": null}, {"charges": "-1/-2", "above_valence_band_eV": 1.22, "below_conduction_band_eV": 4.25}]}, "structure": {"cell": {"a": 5.709, "b": 9.847, "c": 3.263}, "sites": [["Ca", "4g", 0.0668, 0.3195, 0], ["Hf", "2b", 0, 0, 0.5], ["O", "4g", 0.2278, 0.0444, 0], ["O", "4h", 0.1378, 0.8065, 0.5]], "relaxed_in": "r²SCAN", "starting_structure": "a calculated one from the Materials Project"}, "ground_state": {"method": "r²SCAN", "program": "our DFT code", "energy_above_hull_meV_per_atom": 3, "magnetic_order": "none"}, "notes_on_the_results": {"notes": ["A carrier that is widely spread in r²SCAN isn't shown to be localised in the hybrid. In so small a cell its exchange with itself and the size correction then make its level too deep, so that isn't settled. In our tests such acceptors came out 0.15 to 0.35 eV deeper than measured.", "As the Fermi level rises through the gap, the defect's charge goes from 0 to −1, then −2. (0/−1) isn't settled, and came out 0.39 eV above the valence-band top and 5.07 eV below the conduction-band bottom. (−1/−2) lies 1.22 eV above the valence-band top and 4.25 eV below the conduction-band bottom. No positive state was found to be stable in the gap.", "Counting from the valence-band top, the study from r²SCAN's energies, in the same gap, has (0/−1) not settled; (−1/−2) at 1.71 eV. That study's energy at a charge of −1 isn't plain r²SCAN's, whose self-interaction tends to spread a carrier. The trapped hole's energy is taken from its orbital, as calculated in the same structure without that carrier.", "At a charge of −2, it has 6 O at 2.24 to 2.36 Å, where Hf had 6 O at 2.06 to 2.13 Å. At a charge of −1, with one unpaired electron and 71% of the atoms' spin on one O, it has 6 O at 2.19 to 2.34 Å, where Hf had 6 O at 2.06 to 2.13 Å. At a charge of 0, it has 6 O at 2.16 to 2.38 Å, where Hf had 6 O at 2.06 to 2.13 Å, and lies 0.4 Å off the site, and one O atom has moved 0.8 Å off its site, and two O have formed a bond of 1.55 Å.", "With self-interaction taken out, the study in r²SCAN traps a hole 1.71 eV from the valence-band top, at a charge of −1. Methods can differ by half an eV or more on such a carrier, even on one structure.", "HSE06 often makes so wide a gap too narrow, by a few tenths of an eV or, in the widest, by over 2 eV, so levels may lie further from one edge or both than is given, and one just inside the true gap may be missed.", "The remaining notes are on the crystal's structure and ground state.", "Learned potentials relaxed some other structures of this formula and put them higher, and DFT didn't calculate them, so one may still be lower."]}, "run_times": {"this_property": ["Our DFT code, r²SCAN single point (14 atoms, 60 k-points): 6 s on 4 vCPUs (AMD EPYC).", "Our DFT code, HSE06 single point with band energies (14 atoms, 30 k-points, bands at 2 k-points): 39 s on 16 vCPUs (AMD EPYC).", "Our DFT code, r²SCAN single point with band energies (14 atoms, 135 k-points, bands at 4 k-points): 11 s on 4 vCPUs (AMD EPYC).", "Our DFT code, r²SCAN DFPT Γ-point phonons, permittivity and Born charges with their ground state (14 atoms, 60 k-points, further k-points of its own for the field's response): 1.9 min on 4 vCPUs (Intel Xeon 6975P-C).", "pydefect, finite-size charge corrections, 25 runs: 2 to 4 s each on 4 vCPUs, summing to 69 s.", "Its runs, timed or not, include those on the perfect crystal, and the semilocal search for the defect's structures."]}}